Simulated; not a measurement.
{"formula": "La3NiAlS7", "space_group": "P6_3", "property": "piezoelectric response", "method": {"name": "r²SCAN, from the Berry phases and stresses of strained cells, the Born charges and the vibrations at Γ, at 0 K, with those charges from Berry phases, and with the electronic permittivity in HSE06, in its magnetic order", "program": "dft", "known_error": "In our tests of r²SCAN on three crystals like wurtzite, d₃₃ was 2 to 20% from the measured one, and a soft crystal's coefficients, or those whose electrons' and atoms' parts largely cancel, can be much further off; none of those tests was on a magnet."}, "notes": ["The coefficients are the independent ones of one domain, in Voigt's notation, with x along a and y in the plane of a and b. e is for a held strain, and d for a free crystal.", "The remaining notes are on the crystal's structure and ground state.", "r²SCAN can choose the wrong magnetic order, or give one to a crystal that really has none."], "caution": "Some of these results are doubtful; see the notes after them.", "structure": {"cell": {"a": 10.134, "c": 6.13}, "sites": [["La", "6c", 0.1439, 0.3736, 0], ["Ni", "2a", 0, 0, 0.3053], ["Al", "2b", "1/3", "2/3", 0.4229], ["S", "2b", "1/3", "2/3", 0.7846], ["S", "6c", 0.0875, 0.2227, 0.5644], ["S", "6c", 0.0999, 0.579, 0.2793]], "relaxed_in": "r²SCAN", "starting_structure": "a calculated one from the Materials Project"}, "values": {"largest_longitudinal_e_C_per_m2": 1.56, "largest_longitudinal_d_pC_per_N": 57.3, "largest_shear_d_pC_per_N": 60.2, "size_of_hydrostatic_d_pC_per_N": 16.5, "largest_longitudinal_g_mV_m_per_N": 227, "largest_thickness_coupling_k2_percent": 19.9, "largest_shear_thickness_coupling_k2_percent": 19.7, "largest_clamped_film_e31f_C_per_m2": 1.38, "largest_harvesting_figure_GPa": 9.4, "e_C_per_m2": {"e14": -0.07, "e15": 0.06, "e31": 0.12, "e33": -1.56}, "d_pC_per_N": {"d14": -2.0, "d15": 1.6, "d31": 20.4, "d33": -57.3}, "elastic_constants_GPa": {"C11": 108, "C12": 35.2, "C13": 48.9, "C33": 62.1, "C44": 35.7}}, "ground_state": {"method": "r²SCAN", "program": "dft", "energy_above_hull_meV_per_atom": 0, "magnetic_order": "antiferromagnetic"}, "notes_on_the_results": {"notes": ["Perturbation theory here doesn't take r²SCAN with spin, so the electronic permittivity, on which k² and g rest in part, is HSE06's. The field's k-mesh was a little too coarse. So HSE06's response is corrected by half of the change that PBEsol+U shows from that mesh to a converged one, since HSE06's electronic permittivity changed by about that share in our tests. Uncorrected, the mean electronic permittivity is 6.05. In our tests HSE06's electronic permittivity was 5% below the measured one in MnO, and 7 to 25% below PBEsol+U's in four oxides.", "The longitudinal e is largest in size along c, at −1.56 C/m². Of that, −0.14 comes from the electrons with the atoms held, and −1.42 from the atoms' shifts.", "A plate's most nearly longitudinal thickness vibration has a coupling k² of up to 19.9%, with the plate's normal along c. Along it, the static permittivity with the cell held is 17.9, and the stiffness against stretching is 62 GPa. A shear thickness vibration's k² is up to 19.7%, with the normal along any direction 33° from c. Its motion is along (x, y, z) = (0.73, 0.01, −0.69) if the normal lies between x and z, with an e of 0.80 C/m² in size and a stiffness at zero field of 17.1 GPa. The static permittivity along that normal is 17.1.", "In a film that its substrate holds in the plane, the transverse coefficient e₃₁,f, which is the charge on its faces for a stretch in the plane, is up to 1.38 C/m² in size, with the film's normal along any direction 18° from c. With that normal, e₃₁,f is +1.38 C/m² for a stretch along (x, y, z) = (0.02, 1.00, −0.01) if the normal lies between x and z, against +1.02 for one across that. Of the +1.38, +0.13 comes from the electrons with the atoms held, and +1.25 from the atoms' shifts. The harvesting figure e₃₁,f²/ε is up to 9.4 GPa, with the normal along any direction 17° from c, where the film's relative permittivity is 22.8.", "In size, the largest longitudinal d is 57.3 pC/N, along c. The largest voltage coefficient g of a plate with electrodes on its faces, which is d over the free crystal's permittivity, both along its normal, is 227 mV m/N, along c. The largest shear coefficient of any cut is 60.2 pC/N in size, with the field along any direction 35° from c, and the shear in a plane that contains the field. The hydrostatic coefficient, which is the polarisation that an equal pressure on all sides gives, is 16.5 pC/N in size. For a field along the polar axis, in whichever sense gives the larger result, the least of the three principal strain coefficients is −20.4 pC/N.", "For comparison, the crystal was relaxed again and calculated wholly in PBEsol, with a U of 6.2 eV on Ni. Its volume there is 4.3% smaller. That gives a largest longitudinal e of 1.76 C/m² and d of 76.3 pC/N. That relaxation, and any run in PBEsol with phonons or Berry phases, count in this record's times, but not in its values.", "The remaining notes are on the crystal's structure and ground state.", "Without a U, the gap in r²SCAN of a compound with moments on an open d shell can be several times too narrow."]}, "run_times": {"this_property": ["r²SCAN finite-difference Γ-point phonons with their ground state (24 atoms, 45 k-points, spin-polarised): 27 min on 16 vCPUs (AMD EPYC).", "r²SCAN single point with Berry-phase polarisation, 30 runs (24 atoms, spin-polarised): from 1.9 min (45 k-points) to 4.8 min (96 k-points) on 16 vCPUs (AMD EPYC), summing to 96 min.", "HSE06 single point (24 atoms, 12 k-points, spin-polarised): 76 s on 16 vCPUs (AMD EPYC).", "HSE06 DFPT permittivity and Born charges with their ground state (24 atoms, 12 k-points, spin-polarised): 32 min on 32 vCPUs (AMD EPYC).", "PBEsol+U single point (24 atoms, 36 k-points, spin-polarised): 52 s on 4 vCPUs (AMD EPYC).", "PBEsol+U single point, 2 runs (24 atoms, spin-polarised): 26 s (96 k-points) and 29 s (112 k-points) on 16 vCPUs (AMD EPYC).", "PBEsol+U single point with band energies, 4 runs (24 atoms, spin-polarised): from 46 s (96 k-points, bands at 33 k-points) to 66 s (112 k-points, bands at 33 k-points) on 16 vCPUs (AMD EPYC), summing to 3.6 min.", "PBEsol+U DFPT permittivity and Born charges with their ground state, 2 runs (24 atoms, spin-polarised): 2.8 min (12 k-points) and 9.4 min (45 k-points, 96-point k-mesh for the field's response in a reduced basis) on 16 vCPUs (AMD EPYC).", "PBEsol+U relaxation (24 atoms, 36 k-points, spin-polarised, 6 steps): 38 s on 16 vCPUs (AMD EPYC).", "PBEsol+U DFPT Γ-point phonons, permittivity and Born charges with their ground state (24 atoms, 45 k-points, 288-point k-mesh for the field's response in a reduced basis, spin-polarised): 40 min on 32 vCPUs (Intel Xeon).", "PBEsol+U single point with Berry-phase polarisation, 5 runs (24 atoms, 96 k-points, spin-polarised): 1.9 to 5.5 min each on 16 vCPUs (AMD EPYC), summing to 17 min.", "Together these used 81 vCPU-hours."]}}